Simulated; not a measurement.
{"formula": "KCrF4", "space_group": "Cmcm", "property": "Bader charges", "method": {"name": "r²SCAN+U (U = 1 eV on Cr), with Bader's analysis of the density", "program": "our DFT code", "known_error": "In our tests on over 100 crystals, our DFT code's and VASP's mean charges of an element differed by 0.01 e in the median, and by about 0.3 e at most, in perchlorates, where our DFT code's match a calculation with all the electrons."}, "notes": ["A Bader charge is not an oxidation state: in a salt it's usually smaller, and in an alloy it also counts how the atoms share the space.", "Our own script averages the atoms' charges, and gives any maximum of the density on a bond between two like atoms of a non-metal or metalloid to those atoms.", "The remaining notes are on the crystal's structure and ground state.", "In our tests on five chlorides and bromides, the gap in r²SCAN with a U was up to 1.5 eV too narrow. We have tested no fluoride, whose gap may be several eV too narrow.", "r²SCAN+U can choose the wrong magnetic order, or give one to a crystal that really has none."], "structure": {"cell": {"a": 3.867, "b": 12.294, "c": 7.519}, "sites": [["K", "4c", 0, 0.2697, 0.25], ["Cr", "4a", 0, 0, 0], ["F", "4b", 0, 0.5, 0], ["F", "4c", 0, 0.0374, 0.25], ["F", "8f", 0, 0.1496, 0.5494]], "relaxed_in": "r²SCAN+U (U = 1 eV on Cr)", "starting_structure": "a calculated one from the Open Quantum Materials Database"}, "values": {"mean_charges_e": {"K": 0.91, "Cr": 2.09, "F": -0.75}, "mean_basin_volumes_Å3": {"K": 19.2, "Cr": 7.5, "F": 14.9}}, "ground_state": {"method": "r²SCAN+U", "program": "our DFT code", "energy_above_hull_meV_per_atom": 0, "magnetic_order": "antiferromagnetic"}, "notes_on_the_results": {"notes": ["The basins leave out 3% of the cell, where the density is under 0.001 electrons per bohr³."]}, "run_times": {"this_property": ["Our DFT code, r²SCAN+U single point with Bader charges (24 atoms, 150 k-points, spin-polarised): 43 s on 16 vCPUs (Intel Xeon)."]}}